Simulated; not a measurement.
{"formula": "In7AlP8", "space_group": "F-43m", "property": "dielectric response", "method": {"name": "r²SCAN perturbation theory for the field, and r²SCAN+rVV10 finite displacements for the vibrations, at 0 K", "program": "dft", "known_error": "In our tests against measurements, in r²SCAN, electronic permittivities of main-group and closed-shell compounds were typically 4% too high (65 crystals), and static ones under 20 were 4% off (85, mostly measured at room temperature)."}, "notes": ["In our tests on crystals that have gaps under 1.5 eV and no Pb or Bi, the electronic permittivity was up to 40% off.", "The indices and the reflectance, at normal incidence, hold well below the gap and above the vibrations, and the polarisability is by Clausius and Mossotti's relation.", "Tensors have x along a and y in the plane of a and b, and a Born tensor is that of the atom at its site's listed position, with a row for each direction of the field. An element's sites are numbered in the structure's order.", "The listed frequencies are harmonic, at Γ and transverse, with each degenerate set given once. Stability away from Γ wasn't calculated.", "The static permittivity is for a cell that keeps its shape, so it leaves out any part from a piezoelectric strain.", "The remaining notes are on the crystal's structure and ground state.", "The gap in r²SCAN+rVV10 is typically 20 to 30% too narrow, by our tests."], "caution": "Some of these results are doubtful; see the notes after them.", "structure": {"cell": {"a": 11.663}, "sites": [["In", "4a", 0, 0, 0], ["In", "24g", 0.0006, 0.25, 0.25], ["Al", "4b", 0.5, 0.5, 0.5], ["P", "16e", 0.3806, 0.3806, 0.3806], ["P", "16e", 0.875, 0.875, 0.875]], "relaxed_in": "r²SCAN+rVV10", "starting_structure": "an ordered model of a disordered alloy, made by putting other elements into a structure from the Materials Project or the Crystallography Open Database and relaxing it with the learned potential PET-OMat"}, "values": {"static_permittivity": 12.0, "electronic_permittivity": 9.2, "ionic_permittivity": 2.8, "refractive_index": 3.03, "principal_refractive_indices": [3.034, 3.034, 3.034], "birefringence": 0.0, "reflectance_below_the_gap": 0.254, "electronic_polarisability_Å3_per_formula_unit": 69.3, "static_permittivity_tensor": [[12.0, 0, 0], [0, 12.0, 0], [0, 0, 12.0]], "electronic_permittivity_tensor": [[9.2, 0, 0], [0, 9.2, 0], [0, 0, 9.2]], "born_charges_e": [{"site": "In1", "mean": 2.5}, {"site": "In2", "mean": 2.55, "tensor": [[2.47, 0, 0], [0, 2.59, 0.01], [0, 0.01, 2.59]]}, {"site": "Al", "mean": 2.29}, {"site": "P1", "mean": -2.48, "tensor": [[-2.48, -0.08, -0.08], [-0.08, -2.48, -0.08], [-0.08, -0.08, -2.48]]}, {"site": "P2", "mean": -2.54, "tensor": [[-2.54, 0.02, 0.02], [0.02, -2.54, 0.02], [0.02, 0.02, -2.54]]}], "infrared_active_frequencies_cm-1": [56, 88, 177, 225, 305, 322, 341, 383], "permittivity_that_each_adds": [0.0, 0.04, 0.0, 0.26, 1.8, 0.17, 0.04, 0.49], "other_optical_frequencies_cm-1": [54, 55, 67, 166, 306, 306, 327, 332, 334, 343], "highest_polar_longitudinal_frequency_cm-1": 398}, "ground_state": {"method": "r²SCAN+rVV10", "program": "dft", "energy_above_hull_meV_per_atom": 9, "magnetic_order": "none"}, "notes_on_the_results": {"notes": ["The least direct gap is only 1.35 eV in r²SCAN, whose gaps are usually too narrow, so the electronic permittivity and the figures that follow from it may be too large. In our tests r²SCAN's ε∞ was 7% above measurement in GaAs, but 29% in Cu₂O, whose band edge has d states.", "Of the 2.80 that the ions add to the mean permittivity, 1.80 comes from the vibration at 305 cm⁻¹ (kinetic energy 83% P and 17% In), 0.49 from that at 383 cm⁻¹ (57% Al and 43% P) and 0.26 from that at 225 cm⁻¹ (45% In, 30% P and 25% Al). The polar vibrations' mean frequency, weighted by what each adds and taken over inverse squares, is 305 cm⁻¹. That leaves out those under 225 cm⁻¹, which together add only 0.05.", "The lowest optical vibration's kinetic energy is 82% In and 18% P, and the highest one's 57% Al and 43% P."]}, "run_times": {"this_property": ["r²SCAN+rVV10 finite-difference Γ-point phonons with their ground state (16 atoms, 4×4×4 k-mesh): 54 s on 16 vCPUs (AMD EPYC).", "r²SCAN DFPT permittivity and Born charges with their ground state (16 atoms, 4×4×4 k-mesh, 4×4×4 k-mesh for the density and further k-points of its own for the field's response): 43 s on 16 vCPUs (AMD EPYC).", "Together these used 26 vCPU-minutes."]}}